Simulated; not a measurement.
{"formula": "Ir", "space_group": "Fm-3m", "property": "a calculation that gave no result", "of": {"calculation": "a search for hops corrected by DFT", "settings": {"ion": "Ir", "by": "interstitial", "directions": 1}}, "method": {"name": "a search for hops corrected by DFT, for the crystal as relaxed in r²SCAN", "program": "UPET 0.3.1, and the DFT code"}, "caution": "The crystal's structure or ground state is in some doubt; see the notes after the results.", "structure": {"cell": {"a": 3.844}, "sites": [["Ir", "4a", 0, 0, 0]], "relaxed_in": "r²SCAN", "starting_structure": "a measured one from the Crystallography Open Database"}, "ground_state": {"method": "r²SCAN", "program": "dft", "energy_above_hull_meV_per_atom": 0, "magnetic_order": "none"}, "notes_on_the_results": {"notes": ["No barrier is given for interstitial Ir, since DFT didn't settle the saddle in 10 steps from the learned potential's structure. The search ran in the learned potential PET-MAD, in a supercell of 64 atoms that repeats every 10.9 Å, with the crystal's lattice held. The interstitial is neutral, since the crystal is a metal. As the potential relaxes it in this supercell, without DFT, the interstitial is a pair of Ir atoms 2.22 Å apart that share one Ir site. Energies are counted from the interstitial's lowest form, and the potential's values, in the same supercell, are in brackets. Those, and the lengths of the hops, come from structures that the potential relaxed and DFT didn't. The hops calculated in r²SCAN are one in which 3 atoms move together, by 1.14, 1.10 and 1.10 Å, with its saddle at −0.08 eV (0.31); one in which 3 atoms move together, by 1.62, 1.12 and 1.10 Å, at 0.22 eV (0.34). DFT's steps broke off before they had settled the saddle at 0.22 eV, so that energy is only the last step's, and is no result. The potential's own energies, on structures that it relaxed and DFT didn't, give 0.31 eV in this supercell. Taken as they stand, DFT's give a path in all three directions at 0.08 eV above the saddle that has sunk lowest. That figure comes from a run that broke down, so it is no result. In the supercell the potential has 0.31 eV for the saddle that limits its own easiest path, and on the same structures, with no atom moved, a second potential, PET-OMat, has 0.00 eV.", "The remaining notes are on the crystal's structure and ground state.", "Learned potentials relaxed some other structures of this formula and put them higher, and DFT didn't calculate them, so one may still be lower."]}, "run_times": {"this_calculation": ["The learned potential PET-MAD, relaxations and nudged elastic bands for an interstitial's hops (65 atoms, at least 2 paths, minima and saddles relaxed again with 257 atoms): 3.5 min on 16 vCPUs (Intel Xeon).", "The learned potential PET-MAD, finite-difference Hessian to precondition DFT's steps, 3 runs (65 atoms): 54 to 97 s each on 4 vCPUs, summing to 3.7 min.", "r²SCAN single point, 24 runs (65 atoms, 4×4×4 k-mesh): 85 s to 8.6 min each on 16 vCPUs, summing to 2.1 h.", "Together these used 34 vCPU-hours."]}}